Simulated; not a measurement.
{"step": "Rh(MeCp)(chd)* → Rh(chd)* + (MeCp)*", "covered_by": "O*, 14 in the cell, or 7.9 a nm²", "abbreviations": {"MeCp": "methylcyclopentadienyl, C6H7", "chd": "1,3-cyclohexadiene, C6H8"}, "face": "Rh(211)", "about": "Part of a network of reactions for the thermal atomic layer deposition of Rh on itself. The slab was cut from the crystal at rev-vdW-DF2's lattice (a = 3.811 Å), and is 8.4 Å thick, with its lowest 50% of atoms held. It has (111) terraces three atoms wide, between (100) steps. In rev-vdW-DF2's tests of this slab with Cl, CO and an adatom, a finer k-mesh than the energies' moved an energy of adsorption by up to 0.02 eV (1.3%), a wider cell (where the site was the same) by 0.006 eV (0.4%), and more held layers by 0.03 eV (1.7%), where the percentages are of those energies' mean size. The clean slab has no moment in rev-vdW-DF2, but r²SCAN+rVV10 has a magnetic state that is 2 meV an atom lower, which isn't used.", "method": "Plane-wave PAW DFT in our DFT code. rev-vdW-DF2 made the structures and vibrations, from starts that learned potentials proposed, and r²SCAN+rVV10, optB88-vdW and RPBE are single points on those structures. optB88-vdW is close kin to rev-vdW-DF2, so their agreement shows little. RPBE has no dispersion, so it binds large fragments too weakly, to the slab and to each other. A star marks what is adsorbed. Energies are electronic, with no zero-point energy unless they say so. PET-MAD ran with D3 dispersion. The slab is Rh120, with its lowest 60 atoms held, in a cell of 1.78 nm² by 27.5 Å, with a dipole correction. Its k-mesh is 2×2 shifted for structures and 2×2 shifted for energies, which are extrapolated from a Gaussian smearing of 0.2 eV. Each energy had a search for lower electronic states. rev-vdW-DF2's also tested for a magnet, and the other methods have spin only where it found one. In a bond or a structure the slab's atoms are marked (s) and the layer's (l), and z is from the slab's highest atom under the layer alone. Atoms count as bonded within 1.22 times the sum of their covalent radii plus 0.1 Å, and hollows of different stacking aren't told apart. Wavenumbers are with the slab held still, so by the reduced mass the stretch of a bond to one of its atoms is too low, by up to about half where that atom is much the lighter. The layer is held still too, so the stretch of a heavy atom's bond to one of its light atoms can be several times too low. The layer's copies are spectators, and whatever the equation names is added to them. Every structure has that same count, which stay whole on the slab but are arranged anew, and its energy is taken against the layer alone, as its own search arranged it, which needn't be the lowest way. What is added can squeeze the spectators into the rest of a small cell, which can cost more than on a wide face at this coverage. Only a metal atom that is added, bare or in a complex, may bond to spectators, and not if one of its ligands is their like. Any other bond to one counts as another species, and so as another step. Whether such a layer would form, or last at a process's temperature, isn't tested here. Each reactant and product is at its lowest found, in a cell of its own with the whole layer. But Rh(MeCp)(chd)* was sought by landing the free molecule, so a lower form may lie behind a barrier. A path may pass through such a form, and the values still count from the given one.", "the_layer_alone_in_rev-vdW-DF2": {"copies_by_their_bonds": {"O to 3 Rh": 13, "O to 2 Rh": 1}}, "search": "The learned potential PET-MAD began 32 scans, tried tops in 112 further arrangements of the spectators, and refined the lowest. DFT tried 3 of its lowest paths, and a lower one may exist. Moves between sites, of the spectators too, are taken to be faster than the step.", "known_errors": ["Against 15 barriers of small molecules on Ru, Rh, Ir and NiAl, derived from measurements (three are those of functionals that match molecular beams, one of them RPBE), the mean absolute error was 0.41 eV (46% of the mean size) in rev-vdW-DF2, 0.50 (55%) in r²SCAN+rVV10, 0.35 (39%) in optB88-vdW and 0.16 (18%) in RPBE. On average rev-vdW-DF2 put the 7 from the gas 0.56 eV (77%) too low, the 5 splittings on the surface 0.29 eV (31%) too low and the 3 recombinations 0.28 eV (22%) too high. In rev-vdW-DF2, 29 differences between them of over 0.2 eV (0.87 on average) were 58% off, and 86% had the right sign. So rev-vdW-DF2 missed our pass mark (0.2 eV and 25%, with differences under 50% off and 85% right in sign). RPBE met it. Trends between faces are barely tested. No measured case had a halogen, a precursor or a large ligand, or was on Mo or a silicide.", "In all 26 whole reactions that were checked against tabulated enthalpies (of metal halides, carbonyls and RuO₄), all four methods put the way from the gaseous precursor to the film too far uphill, by a mean 1.6 to 1.9 eV a molecule (47% to 57% of the mean size). Their spread doesn't show this error, and how it's shared among the steps is unknown.", "That check is of clean faces. Among spectators only two values were checked, water's binding among O on Ru and CO's barrier to burning among O on Rh (with 0.44 of a layer, against the measured 0.5), and the mean absolute error was 0.18 eV (20% of the mean size) in rev-vdW-DF2, 0.33 (37%) in r²SCAN+rVV10, 0.18 (21%) in optB88-vdW and 0.27 (30%) in RPBE. These are too few for a pass.", "A lower arrangement may exist. A fragment that is no step's reactant has seldom had such a start.", "Of 161 random states and tops on covered faces, a search twice as long from another seed found one lower by over 0.1 eV for 29 (18%), by 1.12 eV at most, and only a higher one for 25. It found one for 1 of the 2 that had none.", "In 14 random cases with no spin in the narrower cells, VASP's r²SCAN+rVV10 gave the saddles' heights over their two ends within 0.008 eV of this program's on average (1.0% of their mean size), and 0.04 eV at worst."], "outcome": "The top is a saddle that was converged on DFT's forces, with a negative curvature along its mode. DFT relaxations from its two sides gave the structures before and after it. Those could stop at 0.05 eV/Å, so either may be a shelf and no true minimum.", "top_above_the_reactants_eV": {"clean": {"rev-vdW-DF2": 0.05, "r²SCAN+rVV10": 0.05, "optB88-vdW": 0.04, "RPBE": 0.02}}, "top_above_the_free_molecule_eV": {"clean": {"rev-vdW-DF2": -3.26, "r²SCAN+rVV10": -3.91, "optB88-vdW": -3.19, "RPBE": 0.05}}, "entrance": "PET-MAD pressed the molecule through the layer onto the slab and lifted it off in several ways, and DFT relaxed only the highest point of the lowest one or two, with the height of its centre held and springs that keep its bonds from stretching far, which can raise it. A point whose layer then moved by over 0.8 Å is passed over, so the easiest way in may be lower. It lay 3.1 Å from the slab, and at -0.57 eV against the free molecule in rev-vdW-DF2. So no clear barrier over the gas was seen, but the potential may hide one further in.", "rates": {"about": "By transition-state theory, at kT/h over the highest in free energy of the top and the two sides, with no tunnelling, diffusion or count of equivalent paths. Where two fragments meet, a constant is per site, and is to be multiplied by both coverages. The adsorbate's atoms vibrate harmonically on a rigid slab, with imaginary modes and those under 50 cm⁻¹ raised to that, which understates the entropy of what is loosely bound. They leave out the layer's own vibrations and the entropy of its arrangements. The products apart have no energy here, so no rise to them is counted.", "°C": [200, 300, 400], "from_the_gas": {"about": "Of an ideal gas that is trapped at every collision, and then either leaves or takes this step, on 15 sites a nm². It assumes a free way to where the path begins, which may be a ready hole in the layer, so the real chance may be orders of magnitude lower.", "collisions_per_site_and_s_at_10_Pa": [5000.0, 4500.0, 4200.0], "log10_chance_per_collision_if_the_way_in_is_free": {"rev-vdW-DF2": [0.0, 0.0, 0.0], "r²SCAN+rVV10": [0.0, 0.0, 0.0], "optB88-vdW": [0.0, 0.0, 0.0], "RPBE": [-27.1, -23.3, -20.6], "range": [27.1, 23.3, 20.6], "range_without_RPBE": [0.0, 0.0, 0.0]}}}, "in_rev-vdW-DF2": {"apart": {"Rh(MeCp)(chd)*": "Rh to 5 Rh; C to 1 Rh (×6)"}, "along_the_path": {"before": {"eV_against_the_top_on_the_structures_mesh": -0.31, "parting_Rh1–C9_Å": 2.13, "bonded": "Rh to 5 Rh; C to 1 Rh (×4)"}, "top": {"eV_against_the_top_on_the_structures_mesh": 0.0, "parting_Rh1–C9_Å": 2.54, "bonded": "Rh to 4 Rh; C to 1 Rh (×5)"}, "after": {"eV_against_the_top_on_the_structures_mesh": -1.27, "parting_Rh1–C9_Å": 4.1, "bonded": "Rh to 5 Rh; C to 1 Rh (×5)"}}, "at_the_top": {"bonds_to_the_slab_Å": {"Rh1–Rh(s)": [2.55, 2.56, 2.62, 3.12], "C6–Rh(s)": [2.17], "C7–Rh(s)": [2.17], "C9–Rh(s)": [2.5], "C11–Rh(s)": [2.16], "C13–Rh(s)": [2.29]}, "own_bonds_Å": {"C2–C6": 1.5, "C6–C7": 1.47, "Rh1–C9": 2.54, "C7–C9": 1.43, "C9–C11": 1.48, "C6–C13": 1.44, "C11–C13": 1.49, "Rh1–C17": 2.16, "C15–C17": 1.46, "Rh1–C19": 2.19, "C17–C19": 1.42, "C19–C21": 1.51, "C21–C24": 1.54, "C15–C27": 1.35, "C24–C27": 1.5}, "bader_charge_e": 0.33, "bader_charges_e": {"Rh1": 0.23, "C2": 0.05, "C6": -0.05, "C7": -0.08, "C9": -0.11, "C11": -0.09, "C13": -0.09, "C15": -0.03, "C17": -0.08, "C19": -0.1, "C21": 0.04, "C24": 0.04, "C27": -0.02}, "work_function_eV": {"the_layer_alone": 5.82, "with_it": 4.86}, "wavenumbers_cm-1": "80i 52 70 73 85 99 118 132 140 156 193 205 232 241 247 269 328 336 370 375 504 519 527 547 553 626 680 731 746 756 820 821 827 857 873 888 902 907 924 944 954 967 985 989 991 994 1008 1059 1124 1140 1142 1157 1185 1216 1226 1273 1288 1303 1312 1343 1361 1389 1393 1414 1422 1422 1433 1445 1581 2854 2880 2891 2892 2929 2960 2964 2984 3002 3040 3046 3071 3073 3078 3090", "to_the_nearest_spectators_Å": ["H16–O(l) 2.37", "H28–O(l) 2.63", "C2–O(l) 2.77"]}}, "notes": ["Rh(MeCp)(chd)* is bound differently on the clean face (Rh to 5 Rh; C to 1 Rh (×5)), so the two faces' values are of unlike states.", "On the clean face, the reactants are still whole on both sides of the saddle, so it only changes how they're bound.", "The two faces' tops are bound in unlike ways, so their difference includes a change of path.", "In RPBE the reactant lies above the free molecule at this structure, so barriers and rates from that state mean little there."], "doubts": ["Some of these results are doubtful; see the notes after them."], "notes_on_the_results": {"doubts": ["Rh(MeCp)(chd)* on the clean face has a ring that lies on the slab, and holds its Rh by only one carbon, so it's well on the way to splitting."]}, "run_times": ["a search for a fragment's layers with the learned potential PET-MAD (160 atoms): 5,590 s on 16 vCPUs (Intel Xeon).", "anneals by molecular dynamics, and relaxations with a learned potential, and not DFT (134 atoms): 45 s on one shared H100.", "relaxations with a learned potential, and not DFT (134 atoms): 1 s on one shared H100.", "rev-vdW-DF2 relaxation of a slab in our DFT code, 5 runs (134 atoms): 206 to 1,100 s each on 16 vCPUs (AMD EPYC, Intel Xeon).", "rev-vdW-DF2 single point on a slab in our DFT code, with a search for lower electronic states, 4 runs (134 to 162 atoms): 84 to 604 s each on 16 vCPUs (AMD EPYC).", "a search for a fragment's poses with the learned potential PET-MAD (148 atoms): 2,821 s on 16 vCPUs (AMD EPYC).", "a search for a step's saddles with the learned potential PET-MAD, 2 runs (148 to 162 atoms): 2,049 to 3,215 s each on 16 vCPUs (AMD EPYC, Intel Xeon).", "a search for a fragment's poses among spectators with the learned potential PET-MAD (162 atoms): 3,549 s on 16 vCPUs (Intel Xeon).", "rev-vdW-DF2 search for a saddle and its ends in our DFT code, with the learned potential PET-MAD choosing the steps (162 atoms): 4,087 s on 16 vCPUs (AMD EPYC).", "r²SCAN+rVV10 single point on a slab in our DFT code, with a search for lower electronic states, 2 runs (134 to 162 atoms): 778 to 945 s each on 16 vCPUs (Intel Xeon).", "optB88-vdW single point on a slab in our DFT code, with a search for lower electronic states, 2 runs (134 to 162 atoms): 98 to 346 s each on 16 vCPUs (AMD EPYC).", "RPBE single point on a slab in our DFT code, with a search for lower electronic states, 2 runs (134 to 162 atoms): 69 to 179 s each on 16 vCPUs (AMD EPYC, Intel Xeon).", "rev-vdW-DF2 force constants of an adsorbate by finite differences in our DFT code, 5 runs (162 atoms): 2,388 to 6,106 s each on 16 vCPUs (AMD EPYC, Intel Xeon)."]}